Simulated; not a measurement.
{"formula": "LiCr2SbO6", "space_group": "R3", "property": "magnetic ground state among collinear orders", "method": {"name": "r²SCAN+U (U = 1 eV on Cr)", "program": "dft", "known_error": "On oxides and halides with a U in our tests, it told rightly whether a magnet has a net moment or is an antiferromagnet in 158 of 184, missed measured ordered moments by 0.3 μB on average, and gave an order to 10 of 11 that really have none. Its competing phases and elements may have used any of our builds. Put on one zero, their energies agreed within 0.13 meV per atom in nine of ten, but about one magnetic run in fifty ended in another state."}, "notes": ["The moments are spins alone, and a site's is that within a sphere whose radius is about 0.4 of its atom's shortest bond.", "A label such as Cr1 counts that element's sites, in the structure's order.", "The values with spin–orbit coupling rest on a further run, with no atom moved and the spins started along c. All the others leave it out.", "In our tests on oxides, the gap in r²SCAN with a U missed measured ones by 0.5 eV on average, and was about as often too wide as too narrow."], "caution": "Some of these results are doubtful; see the notes after them.", "values": {"magnetic_order": "ferromagnetic", "kind_of_order_is_decided_in_this_method": true, "net_moment_μB_per_formula_unit": 6.0, "magnetisation_T": 0.68, "site_moments_μB": {"Cr1": 2.43, "Cr2": 2.48}, "with_spin_orbit": {"sizes_of_spin_moments_μB": {"Cr": 2.46}, "net_spin_moment_μB_per_formula_unit": 6.0}, "without_it_on_the_same_k_points": {"sizes_of_spin_moments_μB": {"Cr": 2.46}, "net_spin_moment_μB_per_formula_unit": 6.0}, "list_of_orders": [{"order": "parallel spins", "energy_meV_per_magnetic_atom": 0}, {"order": "spins opposed in 1/6 of the Cr1–Cr2 pairs at 3.71 Å and 1/6 at 3.75 Å", "energy_meV_per_magnetic_atom": 1.4}, {"order": "spins opposed in 1/3 of the Cr1–Cr2 pairs at 3.71 Å and 1/3 at 3.75 Å", "energy_meV_per_magnetic_atom": 2.8}, {"order": "spins opposed in all of the Cr1–Cr2 pairs at 3.71 Å and none at 3.75 Å", "energy_meV_per_magnetic_atom": 5.7}]}, "structure": {"cell": {"a": 5.08, "c": 13.8}, "sites": [["Li", "3a", 0, 0, 0], ["Cr", "3a", 0, 0, 0.2139], ["Cr", "3a", 0, 0, 0.716], ["Sb", "3a", 0, 0, 0.517], ["O", "9b", 0.0225, 0.3512, 0.788], ["O", "9b", 0.0504, 0.6892, 0.2827]], "relaxed_in": "r²SCAN+U (U = 1 eV on Cr)", "starting_structure": "a calculated one from the Alexandria database"}, "ground_state": {"method": "r²SCAN+U", "program": "dft", "energy_above_hull_meV_per_atom": 66}, "notes_on_the_results": {"notes": ["By their coarse meshes of k-points, the list's energies can be several meV off.", "This is the lowest state found from ten collinear starts. The list's distances and energies, per Cr, are from rougher runs with fewer k-points, on the structure relaxed from parallel spins. With the two compared states relaxed and with the full k-points, the best other state of short period (spins opposed in 1/3 of the pairs at 3.71 Å and 1/3 at 3.75 Å) lies 2.4 meV per Cr higher. An order that turns over less often, as with two layers up and two down, or unevenly, as with one spin in four, lies closer to parallel spins, at +1.5 meV per Cr with the full k-points, but isn't counted as the best other state. The list leaves out further states, from +5.8 up."]}}